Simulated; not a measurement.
{"formula": "CaNiP2O7", "space_group": "P2_1/c", "property": "band gap", "method": {"name": "HSE06, without phonons or spin–orbit coupling", "program": "dft", "known_error": "In our tests on 44 magnetic insulators of 3d metals, HSE06 missed the measured gap, mostly an edge of absorption, by 0.7 eV on average, and was usually too wide."}, "notes": ["Excitations within a partly filled d shell can absorb light far below this gap.", "Coordinates of k are in the reciprocal axes of the conventional cell.", "The remaining notes are on the crystal's structure and ground state.", "r²SCAN+U can choose the wrong magnetic order, or give one to a crystal that really has none."], "caution": "The crystal's structure or ground state is in some doubt; see the notes after the results.", "structure": {"cell": {"a": 7.237, "b": 8.651, "c": 8.998, "beta": 116.51}, "sites": [["Ca", "4e", 0.2342, 0.0482, 0.3943], ["Ni", "4e", 0.2713, 0.07, 0.8823], ["P", "4e", 0.0264, 0.7524, 0.9642], ["P", "4e", 0.4579, 0.7279, 0.266], ["O", "4e", 0.0395, 0.1063, 0.643], ["O", "4e", 0.0601, 0.6063, 0.3806], ["O", "4e", 0.1107, 0.2232, 0.9506], ["O", "4e", 0.2446, 0.6915, 0.1057], ["O", "4e", 0.3874, 0.2373, 0.305], ["O", "4e", 0.4459, 0.6249, 0.852], ["O", "4e", 0.4866, 0.5841, 0.374]], "relaxed_in": "r²SCAN+U (U = 2.4 eV on Ni)", "starting_structure": "a calculated one from the Materials Project"}, "values": {"band_gap_eV": 5.62, "gap_type": "indirect", "valence_top_at": "zone-boundary point k = (0.5, 0, 0)", "conduction_bottom_at": "zone-boundary point k = (0.5, 0.5, −0.5)", "least_direct_gap_eV": 5.66, "least_direct_gap_at": "zone-boundary point k = (0.5, 0, 0)", "sizes_of_the_largest_moments_within_atomic_spheres_μB": {"Ni": 1.75}}, "ground_state": {"method": "r²SCAN+U", "program": "dft", "energy_above_hull_meV_per_atom": 27, "band_gap_eV": 4.35, "magnetic_order": "antiferromagnetic", "kind_of_order_is_decided_in_this_method": false}, "notes_on_the_results": {"notes": ["The remaining notes are on the crystal's structure and ground state.", "Another structure of this formula, a measured one (COD 1537178) in space group P-1, lies 22 meV per atom below the crystal.", "The magnetic order is undecided, since the lowest states are too close to rank with confidence."]}, "run_times": {"this_property": ["HSE06 single point with band energies (44 atoms, 20 k-points, bands at 6 k-points, spin-polarised): 1.7 min on 32 vCPUs (Intel Xeon)."]}}